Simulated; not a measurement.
{"formula": "As2TeSe2", "space_group": "C2/m", "property": "point defect", "of": {"defect": "Te vacancy"}, "method": {"name": "HSE06 supercell at one k-point, with the atoms held where r²SCAN+rVV10 left them after a search in PBEsol, and corrected for its size, with r²SCAN+rVV10's changes of energy in a larger supercell of 100 atoms at four k-points", "program": "VASP 6.6.1, with our DFT code for the band gap and the permittivities, our DFT code for the step to the valence-band top, and pydefect 0.10.1 for the correction", "known_error": "Seven anion vacancies' levels were 0.5 eV from measured ones on average; those tests had no larger supercell. Any check of this hybrid's levels against measurement, here or in the notes, used r²SCAN's step from the supercell's highest filled level to the valence-band top. None was repeated with the hybrid's own step, which is used here. That step is calculated in our DFT code, and is taken to be the same in VASP. The hybrid's difference from r²SCAN was taken in the first supercell, in which the perfect crystal differs by 0.18 Å (root mean square) from the crystal's own cell. It is assumed to hold for the unmoved crystal too, which wasn't tested, so the levels' places in the gap are less sure."}, "notes": ["Charges from +2 to 0 were calculated, in a supercell of 50 atoms whose images lie 9.5 Å apart. There, at one mean-value k-point, away from Γ, VASP relaxed seven defect structures with PBEsol, and then, with r²SCAN+rVV10, the best at each charge that the defect held. A relaxation stops, often at its first step in the second functional, once it is predicted to gain under 4 meV more in the first or 8 meV in the second, and that gain is counted. One that runs out of steps may have up to 50 meV left. The size correction (after Kumagai and Oba) uses a static permittivity of 16 to 173 by axis.", "Only the nearest neighbours are listed, so longer bonds may be left out.", "The remaining notes are on the crystal's structure and ground state.", "Without spin–orbit coupling, a narrow gap in r²SCAN+rVV10 of a compound of Sb, Te, Hg or Tl can be too wide as well as too narrow."], "caution": "Some of these results are doubtful; see the notes after them.", "structure": {"cell": {"a": 14.327, "b": 3.842, "c": 9.507, "beta": 94.86}, "sites": [["As", "4i", 0.1178, 0, 0.4333], ["As", "4i", 0.2952, 0, 0.8632], ["Te", "4i", 0.4738, 0, 0.7213], ["Se", "4i", 0.1373, 0, 0.9653], ["Se", "4i", 0.2662, 0, 0.3298]], "relaxed_in": "r²SCAN+rVV10", "starting_structure": "a calculated one, made by putting other elements into a structure from the Materials Project or the Crystallography Open Database and relaxing it with the learned potential PET-OMat"}, "values": {"host_band_gap_eV": 1.0, "stable_charges": [2, 0], "further_charges_may_be_stable": true, "transition_levels": [{"charges": "+2/0", "above_valence_band_eV": 0.5, "below_conduction_band_eV": 0.5}]}, "ground_state": {"method": "r²SCAN+rVV10", "program": "our DFT code", "energy_above_hull_meV_per_atom": 2, "magnetic_order": "none"}, "notes_on_the_results": {"notes": ["From another starting structure this defect rearranged the whole cell, so a lower form exists, its energies are upper limits, and its levels may be wrong. But that is only a suspicion, since that run was in the first supercell, whose crystal had moved, and may have been on another site.", "VASP then ran HSE06 on three of the defect's structures and on the perfect cell, with the atoms held. Those are the states that were stable in r²SCAN or might become so, and the hybrid hasn't tested any other charge. The valence-band top is the perfect cell's highest level, moved by HSE06's own step from its k-point to the true top, and the gap of 1.0 eV is HSE06's by our DFT code. These values leave out spin–orbit coupling, which narrows the ground state's gap by 0.06 eV. The step from the perfect cell's highest filled level to the valence-band top is 0.20 eV, by two HSE06 runs in our DFT code on r²SCAN+rVV10's structures: the perfect supercell at its one k-point, and the crystal's own cell on a k-mesh. Having only one k-point shifts that level, usually downwards through the exact exchange, and counting the step from it cancels that error.", "With r²SCAN+rVV10, VASP also relaxed the states that the first supercell counted, and that come within 1 eV of being stable, in a larger supercell, of 100 atoms whose images lie 14.3 Å apart, and corrected them likewise. That changed their energies by +0.18 eV at +2, +0.14 eV at +1 and +0.30 eV at 0. Those relaxations had one k-point, and the energies are from a last single point on a shifted 2×2×2 mesh, which is four k-points. In the first supercell the perfect crystal's atoms relaxed by 0.18 Å (root mean square) from the structure that gives its band edges, and in the larger by only 0.01 Å. So the first move is taken to be an artefact of that cell's one k-point, and those changes include undoing it. The search for the defect's site and structures, and for the charges that it holds, was made in the first cell, so a lower site or state may have been missed, and the bond lengths that are given here are rough. HSE06 wasn't run in that cell, and its energies at those charges are given the same changes.", "The structure changes from the first supercell to the larger, by about 0.3 Å at a charge of +2, 0.4 Å at a charge of +1 and 0.3 Å at a charge of 0. That is partly because the crystal's own move is undone, but the change of energy may include a change of form, which the hybrid may not share, and the levels beside such a charge are less sure.", "As the Fermi level rises through the gap, the defect's charge goes from +2 to 0. (+2/0) lies 0.50 eV above the valence-band top and 0.50 eV below the conduction-band bottom. It takes more than one electron at once (negative U), and there the charge +1 lies 0.24 eV higher. No negative state was found to be stable in the gap.", "At a charge of +2, one As atom nearby moves 1.0 Å away from the site, and then has 2 Se at 2.37 to 2.52 Å and 1 Te at 2.73 Å, while one other As atom moves 1.0 Å away from the site. At a charge of 0, its 3 nearest As (at first 2.69 to 2.99 Å away) move by up to 0.8 Å outwards and 0.6 Å inwards.", "No run was made at a negative charge, since the search stops where PBEsol shows no level of the defect's own for more electrons, so such a state isn't ruled out.", "The remark that a lower form exists rests on a run at a charge of −2, beyond the charges that were calculated here. So a further charge may be stable, but that doesn't show a lower form at any of these."]}, "run_times": {"this_property": ["Our DFT code, r²SCAN single point, 2 runs (10 atoms): 8 s (40 k-points) and 13 s (144 k-points) on 4 vCPUs (AMD EPYC).", "Our DFT code, r²SCAN single point with band energies (10 atoms, 108 k-points, bands at 158 k-points): 12 s on 16 vCPUs (AMD EPYC).", "Our DFT code, r²SCAN single point with band energies, 4 runs (10 atoms): from 11 s (108 k-points, bands at 11 k-points) to 17 s (80 k-points, bands at 4 k-points) on 4 vCPUs (AMD EPYC), summing to 56 s.", "Our DFT code, HSE06 single point with band energies (10 atoms, 60 k-points, bands at 8 k-points): 3.5 min on 16 vCPUs (AMD EPYC).", "Our DFT code, r²SCAN DFPT Γ-point phonons, permittivity and Born charges with their ground state (10 atoms, 108 k-points, further k-points of its own for the field's response): 2.0 min on 16 vCPUs (AMD EPYC).", "Our DFT code, r²SCAN DFPT Γ-point phonons with their ground state (10 atoms, 432 k-points): 2.4 min on 16 vCPUs (AMD EPYC).", "pydefect, finite-size charge corrections, 10 runs: 2 to 4 s each on 4 vCPUs, summing to 31 s.", "Our DFT code, HSE06 single point of the perfect supercell for the step to the valence-band top (50 atoms, 1 k-point): 9 s on 16 vCPUs (Intel Xeon).", "Our DFT code, HSE06 single point with band edges for the step to the valence-band top (10 atoms, 84 k-points): 10 s on 16 vCPUs (Intel Xeon).", "Its runs, timed or not, include those on the perfect crystal, and the semilocal search for the defect's structures."]}}